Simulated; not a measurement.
{"formula": "BaSr2Al2P4", "space_group": "C2/m", "property": "band gap under pressure", "method": {"name": "r²SCAN+rVV10, from cells of slightly less and more volume with the shape and atoms relaxed, at 0 K", "program": "dft", "known_error": "In our tests of r²SCAN on nine mostly stiff crystals without moments, the gap's dE/d ln V was on average 1.0 eV from the measured one and its dE/dP 7 meV per GPa, though a soft crystal's error per GPa can be many times that."}, "caution": "The crystal's structure or ground state is in some doubt; see the notes after the results.", "structure": {"cell": {"a": 16.608, "b": 4.011, "c": 8.479, "beta": 119.95}, "sites": [["Ba", "2a", 0, 0, 0], ["Sr", "4i", 0.1148, 0, 0.6508], ["Al", "4i", 0.3286, 0, 0.6201], ["P", "4i", 0.2246, 0, 0.2893], ["P", "4i", 0.4813, 0, 0.689]], "relaxed_in": "r²SCAN+rVV10", "starting_structure": "a calculated one from the Alexandria database"}, "values": {"gap_slope_with_pressure_meV_per_GPa": -115, "gap_slope_with_log_volume_eV": 3.84, "least_direct_gap_slope_with_log_volume_eV": 3.37, "hydrostatic_bulk_modulus_GPa": 33.5}, "ground_state": {"method": "r²SCAN+rVV10", "program": "dft", "energy_above_hull_meV_per_atom": 120, "band_gap_eV": 0.66, "magnetic_order": "none"}, "notes_on_the_results": {"notes": ["With 2% less and more volume (steps of 0.02 in ln V), and the shape and atoms relaxed, the pressure changes by +0.66 and −0.68 GPa, which is a bulk modulus of 33.5 GPa. Each 1% of volume changes a by 0.01%, b by 0.20% and c by 0.72%, and the angles too.", "The r²SCAN+rVV10 gap changes by −79 meV when squeezed and by +74 meV when stretched, so dE/d ln V is 3.84 eV and dE/dP is −114.6 meV per GPa.", "The least direct gap changes by −68 meV when squeezed and by +66 meV when stretched, so its dE/d ln V is 3.37 eV and its dE/dP is −100.5 meV per GPa.", "The remaining notes are on the crystal's structure and ground state.", "At its size, the gap in r²SCAN+rVV10 is typically 20 to 40% too narrow, by our tests, and can be under half the real one."]}, "run_times": {"this_property": ["r²SCAN+rVV10 relaxation in a fixed cell, 9 runs (9 atoms, 200 k-points): from 8 s (3 steps) to 39 s (5 steps) on 16 vCPUs, summing to 2.3 min.", "r²SCAN+rVV10 single point with band energies, 3 runs (9 atoms, 108 k-points): from 6 s (bands at 45 k-points) to 13 s (bands at 46 k-points) on 16 vCPUs, summing to 25 s.", "Together these used 44 vCPU-minutes."]}}